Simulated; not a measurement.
{"formula": "TaSiAs", "space_group": "P4/nmm", "property": "dilute substitutional solute", "of": {"solute": "Ga"}, "method": {"name": "r²SCAN supercell, relaxed in a fixed cell and corrected for its strain", "program": "dft", "known_error": "In pure non-magnetic metals, plain r²SCAN missed 22 measured heats of solution by 0.13 eV on average and up to 0.5, 32 changes of volume by 0.6 Å³ and up to 3.8, with transition metals' the worst, and 18 bindings with a vacancy by 0.07 eV and up to 0.2, and all three heats at saturation were 0.3 to 0.7 eV too high; no compound was checked."}, "notes": ["One atom of Ga took the place of one of Si or As or Ta in a supercell of 48 atoms that repeats every 9.9 Å, and the atoms were relaxed in the fixed cell. Each of three unlike sites was calculated.", "The values leave out spin–orbit coupling."], "values": {"replaces": "Si", "heat_of_solution_from_its_element_eV": -0.07, "chemical_potential_of_the_replaced_atom_for_that_heat_from_its_element_eV": -0.37, "heat_of_solution_at_saturation_eV": 0.42, "change_of_volume_Å3_per_solute_atom": 1.7}, "structure": {"origin_choice": 2, "cell": {"a": 3.502, "c": 7.869}, "sites": [["Ta", "2c", 0.25, 0.25, 0.2546], ["Si", "2a", 0.75, 0.25, 0], ["As", "2c", 0.25, 0.25, 0.6126]], "relaxed_in": "r²SCAN", "starting_structure": "a measured one from the Crystallography Open Database"}, "ground_state": {"method": "r²SCAN", "program": "dft", "energy_above_hull_meV_per_atom": 0, "magnetic_order": "none"}, "notes_on_the_results": {"notes": ["Its heat of solution on Si is −0.07 eV, counted from α-Ga (space group Cmce), so dissolving it gives off heat. That is for the growth of the host that favours the solute most, with a chemical potential, counted from the element at 0 K, of −0.37 eV for Si, in equilibrium with solid TaAs from the Materials Project. The heat would be 0.14 eV on As and 2.67 eV on Ta, in the growth that favours each. So those differences needn't be site preferences. The Ga prefers the site of Si to that of As by 0.35 eV where the host is grown poorest in Si or Ta, and the site of Si to that of As by 0.06 eV where it is poorest in As. At saturation the heat on Si is 0.42 eV, with chemical potentials, counted from the elements at 0 K, of −0.48 eV for Ga and −0.37 eV for Si, in equilibrium with solid GaAs from the Materials Project, solid TaAs from the Materials Project and solid Ta₅Si₃ from the Materials Project. The higher the heat at saturation, the less dissolves.", "With the Ga on Si, relaxing moves the nearest atoms: 4 Si by under 0.01 Å; 4 Ta by 0.04 Å outwards. The Ga stays on the site, and as nearest neighbours has 4 Si at 2.48 Å and 4 Ta at 2.70 Å. By the cell's stress and the host's bulk modulus, each atom of Ga would swell the crystal by 1.7 Å³, or 11% of a mean atom's volume. This state has no moments, and no run started with one on the solute.", "On As the Ga would change the volume by −1.2 Å³, and has 5 Ta at 2.72 to 2.87 Å and 4 As at 2.98 Å. On Ta it would change the volume by +4.0 Å³, and has 5 As at 2.68 to 2.71 Å and 4 Si at 2.78 Å.", "No site between the atoms was calculated. Each cell was relaxed again after the Ga had been pushed 0.3 Å off its place, so that no symmetry could hold it. That gained no more than 0.02 eV. A lower form may still have been missed. Zero-point motion and the entropy of vibrations are left out."]}, "run_times": {"this_property": ["Choice of a supercell: 2 s on 16 vCPUs (AMD EPYC).", "r²SCAN single point, 3 runs (6 atoms, 1,600 k-points): 12 to 14 s each on 4 vCPUs (AMD EPYC), summing to 39 s.", "r²SCAN single point, 6 runs (48 atoms): from 28 s (3×3×3 k-mesh, spin-polarised) to 53 s (200 k-points) on 16 vCPUs (AMD EPYC), summing to 4.0 min.", "r²SCAN relaxation in a fixed cell, 9 runs (48 atoms, 3×3×3 k-mesh): from 21 s (4 steps) to 70 s (7 steps) on 16 vCPUs (AMD EPYC), summing to 5.2 min.", "Together these used 2.5 vCPU-hours.", "Its runs, timed or not, include those on the perfect crystal, but not any shared ones behind its elements' energies and its competing phases."]}}